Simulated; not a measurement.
{"material": "β-Al₀.₂₅Ga₁.₇₅O₃/β-Al₁.₂₅In₀.₅Ga₀.₂₅O₃ on β-Al₁.₂₅In₀.₅Ga₀.₂₅O₃(001)", "family": "junctions of β-Ga₂O₃'s alloys", "design": {"substrate": "beta-Al1.25In0.5Ga0.25O3", "face": "001", "first": "beta-Al0.25Ga1.75O3", "second": "beta-Al1.25In0.5Ga0.25O3"}, "junction": "β-Al₀.₂₅Ga₁.₇₅O₃/β-Al₁.₂₅In₀.₅Ga₀.₂₅O₃ on β-Al₁.₂₅In₀.₅Ga₀.₂₅O₃(001)", "structure": "β-gallia", "substrate": "β-Al₁.₂₅In₀.₅Ga₀.₂₅O₃", "face": "(001)", "method": {"program": "dft", "version": "0.2.0 for most permittivities and relaxations of superlattices", "settings": "PAW at 520 eV. Each layer is relaxed in r²SCAN as a strained bulk crystal. Its band edges are those of a dielectric-dependent hybrid, which is PBE0 with its share of exact exchange set once to the inverse of the layer's electronic permittivity in r²SCAN. r²SCAN adds the shifts from a finer k-mesh and from spin–orbit coupling. The potentials at the atoms of an r²SCAN superlattice line up the two layers, whose middles are held while the interfaces relax, and the barriers are the mean of its two interfaces'."}, "check_against_measurements": {"summary": "The barrier for electrons was compared with 10 measured junctions of β-(Al,Ga)₂O₃ on β-Ga₂O₃ (Bhuiyan et al., 2020, 2021 and 2023; Wakabayashi et al., 2018), each a valence offset from photoemission plus measured gaps, with up to 52% Al, which was rounded to eighths. Its mean error was 0.07 eV in a value and 0.12 eV in a change between two junctions, but nine of the ten come from one laboratory and are uncertain by 0.15 to 0.2 eV, and four are on (100), which isn't offered here since its calculated value depends by up to 0.2 eV on where the alloy's cell is cut. The barrier for holes, on which the type of alignment rests, failed its check, and the face's effect, alloys with In or more Al, other substrates and the gaps are unchecked.", "properties": {"barrier for electrons": {"bar": "met", "least_change_taken_as_resolved": "0.2 eV"}}, "failed": {"barrier for holes": "an error in a change of 0.133 eV, against a bar of 0.06 and 0.125 for predicting no change"}}, "warnings": "An alloy is one small ordered cell, the interfaces are undoped, and the atoms don't vibrate. Whether a layer could be grown, or would relax its strain, separate or take another structure, is untested.", "definitions": "The barrier for electrons is the second layer's conduction edge less the first's, and that for holes is the first's valence edge less the second's. Of the four methods, the last is the result, and the only one that the check against measurements speaks of. The substrate only sets the lattice in the plane. Strain is positive under tension, against a lattice that in an alloy is interpolated linearly between calculated ones.", "barriers_from_the_first_layer_into_the_second_eV": {"r²SCAN": {"electrons": 0.249, "holes": -0.049}, "HSE06": {"electrons": 0.161, "holes": -0.026}, "dielectric-dependent hybrid": {"electrons": 0.257, "holes": 0.177}, "that hybrid with spin–orbit coupling": {"electrons": 0.257, "holes": 0.177}}, "calculated_alignment": "straddling (type I)", "layers": [{"material": "β-Al₀.₂₅Ga₁.₇₅O₃", "is_an_ordered_model_of_an_alloy": true, "strains_along_the_cell_vectors_in_the_plane_percent": [1.16, 0.96], "principal_strains_in_the_plane_percent": [0.96, 1.16], "strain_along_the_growth_percent": -0.65, "mean_bonds_A": {"Al–O": 1.954, "Ga–O": 2.004, "Ga–O in tetrahedra": 1.85}, "electronic_permittivity_r2scan": 3.68, "share_of_exact_exchange": 0.272, "orbitals_of_the_edges_r2scan": {"valence": {"O 2p": 0.985, "Ga 3d": 0.011}, "conduction": {"O 2s": 0.311, "O 2p": 0.026, "Al 3s": 0.041, "Ga 4s": 0.612, "Ga 4p": 0.01}}, "gap_eV": {"r²SCAN": 3.063, "HSE06": 4.2, "dielectric-dependent hybrid": 5.145, "that hybrid with spin–orbit coupling": 5.146}, "structure_before_relaxing_A": {"symbols": ["O", "O", "O", "O", "O", "O", "O", "O", "O", "O", "O", "O", "Al", "Ga", "Ga", "Ga", "Ga", "Ga", "Ga", "Ga"], "cell": [[12.339, 0.0, 0.0], [0.0, 3.052, 0.0], [-1.37513, 0.0, 5.581703]], "positions": [[1.884671, 0.0, 0.613987], [8.054171, 1.526, 0.613987], [5.766735, 0.0, 1.434498], [11.936235, 1.526, 1.434498], [9.603421, 0.0, 2.439204], [3.433921, 1.526, 2.439204], [1.360449, 0.0, 3.142499], [7.529949, 1.526, 3.142499], [5.197134, 0.0, 4.147206], [-0.972366, 1.526, 4.147206], [9.079199, 0.0, 4.967716], [2.909699, 1.526, 4.967716], [7.711949, 0.0, 1.752655], [1.542449, 1.526, 1.752655], [3.251921, 0.0, 3.829048], [9.421421, 1.526, 3.829048], [10.946588, 0.0, 1.144249], [4.777088, 1.526, 1.144249], [0.017281, 0.0, 4.437454], [6.186781, 1.526, 4.437454]]}, "structure_after_relaxing_A": {"symbols": ["O", "O", "O", "O", "O", "O", "O", "O", "O", "O", "O", "O", "Al", "Ga", "Ga", "Ga", "Ga", "Ga", "Ga", "Ga"], "cell": [[12.339, 0.0, 0.0], [0.0, 3.052, 0.0], [-1.399842, 0.0, 5.580384]], "positions": [[1.843352, -0.0, 0.59692], [7.987858, 1.526, 0.656262], [5.838864, 0.0, 1.45779], [11.924824, 1.526, 1.433823], [9.524027, -0.0, 2.389395], [3.435003, 1.526, 2.42958], [1.361243, 0.0, 3.153387], [7.511402, 1.526, 3.114299], [5.1912, -0.0, 4.151054], [-1.022791, 1.526, 4.122483], [9.054356, -0.0, 4.960265], [2.939064, 1.526, 4.996524], [7.688588, -0.0, 1.756244], [1.524902, 1.526, 1.748969], [3.271244, 0.0, 3.841799], [9.393124, 1.526, 3.806481], [10.929111, -0.0, 1.151555], [4.835798, 1.526, 1.183777], [-0.024949, -0.0, 4.407679], [6.185359, 1.526, 4.445559]]}}, {"material": "β-Al₁.₂₅In₀.₅Ga₀.₂₅O₃", "is_an_ordered_model_of_an_alloy": true, "strains_along_the_cell_vectors_in_the_plane_percent": [0.0, 0.0], "principal_strains_in_the_plane_percent": [-0.0, 0.0], "strain_along_the_growth_percent": 0.57, "mean_bonds_A": {"In–O": 2.14, "Al–O": 1.974, "Al–O in tetrahedra": 1.784, "Ga–O in tetrahedra": 1.825}, "electronic_permittivity_r2scan": 3.33, "share_of_exact_exchange": 0.301, "orbitals_of_the_edges_r2scan": {"valence": {"O 2p": 0.969, "Al 3p": 0.019}, "conduction": {"O 2s": 0.271, "O 2p": 0.115, "In 5s": 0.273, "In 5p": 0.021, "Al 3s": 0.17, "Al 3p": 0.009, "Ga 4s": 0.14}}, "gap_eV": {"r²SCAN": 3.263, "HSE06": 4.335, "dielectric-dependent hybrid": 5.579, "that hybrid with spin–orbit coupling": 5.581}, "structure_before_relaxing_A": {"symbols": ["O", "O", "O", "O", "O", "O", "O", "O", "O", "O", "O", "O", "In", "Al", "In", "Al", "Al", "Al", "Al", "Ga"], "cell": [[12.339, 0.0, 0.0], [0.0, 3.052, 0.0], [-1.302535, 0.0, 5.647745]], "positions": [[1.892656, 0.0, 0.621252], [8.062156, 1.526, 0.621252], [5.785393, 0.0, 1.45147], [11.954893, 1.526, 1.45147], [9.635145, 0.0, 2.468064], [3.465645, 1.526, 2.468064], [1.40132, 0.0, 3.17968], [7.57082, 1.526, 3.17968], [5.251073, 0.0, 4.196274], [-0.918427, 1.526, 4.196274], [9.143809, 0.0, 5.026493], [2.974309, 1.526, 5.026493], [7.734744, 0.0, 1.773392], [1.565244, 1.526, 1.773392], [3.301721, 0.0, 3.874353], [9.471221, 1.526, 3.874353], [10.96147, 0.0, 1.157788], [4.79197, 1.526, 1.157788], [0.074995, 0.0, 4.489957], [6.244495, 1.526, 4.489957]]}, "structure_after_relaxing_A": {"symbols": ["O", "O", "O", "O", "O", "O", "O", "O", "O", "O", "O", "O", "In", "Al", "In", "Al", "Al", "Al", "Al", "Ga"], "cell": [[12.339, 0.0, 0.0], [0.0, 3.052, 0.0], [-1.257452, 0.0, 5.680108]], "positions": [[1.682344, 0.0, 0.546495], [8.178203, 1.526, 0.579709], [5.603687, 0.0, 1.433982], [11.922593, 1.526, 1.427704], [9.861002, 0.0, 2.579857], [3.318072, 1.526, 2.239357], [1.226405, 0.0, 3.100037], [7.797437, 1.526, 3.419988], [5.401634, 0.0, 4.196953], [-0.82946, 1.526, 4.246765], [9.408895, 0.0, 5.124836], [2.960213, 1.526, 5.162969], [7.758083, 0.0, 1.904318], [1.420105, 1.526, 1.667965], [3.27981, 0.0, 3.797756], [9.679721, 1.526, 3.995256], [11.041863, 0.0, 1.195815], [4.717259, 1.526, 1.137311], [0.037813, 0.0, 4.479862], [6.349803, 1.526, 4.564146]]}}], "superlattice": {"thicknesses_A": {"β-Al₀.₂₅Ga₁.₇₅O₃": 14.0, "β-Al₁.₂₅In₀.₅Ga₀.₂₅O₃": 14.2}, "atoms_held": [1, 4, 7, 10, 13, 16, 19, 21, 23, 25, 26, 28, 31, 34, 37, 39, 41, 44, 46, 48, 51, 53, 54, 56, 58, 60, 63, 66, 69, 72, 75, 78, 80, 82, 85, 88, 91, 93, 95, 98], "structure_before_relaxing_A": {"symbols": ["O", "O", "O", "O", "O", "O", "O", "O", "O", "O", "O", "O", "O", "O", "O", "O", "O", "O", "O", "O", "O", "O", "O", "O", "O", "O", "O", "O", "O", "O", "Al", "Al", "Al", "Ga", "Ga", "Ga", "Ga", "Ga", "Ga", "Ga", "Ga", "Ga", "Ga", "Ga", "Ga", "Ga", "Ga", "Ga", "Ga", "Ga", "O", "O", "O", "O", "O", "O", "O", "O", "O", "O", "O", "O", "O", "O", "O", "O", "O", "O", "O", "O", "O", "O", "O", "O", "O", "O", "O", "O", "O", "O", "In", "In", "Al", "Al", "In", "In", "In", "Al", "Al", "Al", "Al", "Al", "Al", "Al", "Al", "Al", "Al", "Ga", "Ga", "Ga"], "cell": [[12.339, 0.0, 0.0], [0.0, 3.052, 0.0], [5.695765, 0.0, 28.15123]], "positions": [[1.843352, 0.0, 0.59692], [12.78251, 0.0, 6.177304], [11.382668, 0.0, 11.757688], [7.987858, 1.526, 0.656262], [6.588016, 1.526, 6.236646], [5.188174, 1.526, 11.81703], [5.838864, 0.0, 1.45779], [4.439022, 0.0, 7.038174], [3.03918, 0.0, 12.618558], [11.924824, 1.526, 1.433823], [10.524982, 1.526, 7.014207], [9.12514, 1.526, 12.594591], [9.524027, 0.0, 2.389395], [8.124185, 0.0, 7.969779], [6.724343, 0.0, 13.550163], [3.435003, 1.526, 2.42958], [2.035161, 1.526, 8.009964], [12.974319, 1.526, 13.590348], [1.361243, 0.0, 3.153387], [12.300401, 0.0, 8.733771], [7.511402, 1.526, 3.114299], [6.11156, 1.526, 8.694683], [5.1912, 0.0, 4.151054], [3.791358, 0.0, 9.731438], [11.316209, 1.526, 4.122483], [9.916367, 1.526, 9.702867], [9.054356, 0.0, 4.960265], [7.654514, 0.0, 10.540649], [2.939064, 1.526, 4.996524], [13.878222, 1.526, 10.576908], [7.688588, 0.0, 1.756244], [6.288746, 0.0, 7.336628], [4.888904, 0.0, 12.917012], [1.524902, 1.526, 1.748969], [12.46406, 1.526, 7.329353], [11.064218, 1.526, 12.909737], [3.271244, 0.0, 3.841799], [14.210402, 0.0, 9.422183], [9.393124, 1.526, 3.806481], [7.993282, 1.526, 9.386865], [10.929111, 0.0, 1.151555], [9.529269, 0.0, 6.731939], [8.129427, 0.0, 12.312323], [4.835798, 1.526, 1.183777], [3.435956, 1.526, 6.764161], [14.375114, 1.526, 12.344545], [12.314051, 0.0, 4.407679], [10.914209, 0.0, 9.988063], [6.185359, 1.526, 4.445559], [4.785517, 1.526, 10.025943], [9.893013, 0.0, 17.337509], [8.635561, 0.0, 23.017617], [4.049872, 1.526, 17.370723], [15.13142, 1.526, 23.050831], [13.814356, 0.0, 18.224996], [12.556904, 0.0, 23.905104], [7.794262, 1.526, 18.218718], [6.53681, 1.526, 23.898826], [5.732671, 0.0, 19.370871], [16.814219, 0.0, 25.050979], [11.528741, 1.526, 19.030371], [10.271289, 1.526, 24.710479], [10.694526, 0.0, 14.210943], [9.437074, 0.0, 19.891051], [8.179622, 0.0, 25.571159], [4.926558, 1.526, 14.530894], [16.008106, 1.526, 20.211002], [14.750654, 1.526, 25.89111], [14.869755, 0.0, 15.307859], [13.612303, 0.0, 20.987967], [12.354851, 0.0, 26.668075], [8.638661, 1.526, 15.357671], [7.381209, 1.526, 21.037779], [6.123757, 1.526, 26.717887], [6.538016, 0.0, 16.235742], [5.280564, 0.0, 21.91585], [16.362112, 0.0, 27.595958], [12.428334, 1.526, 16.273875], [11.170882, 1.526, 21.953983], [9.91343, 1.526, 27.634091], [15.968752, 0.0, 18.695332], [14.7113, 0.0, 24.37544], [9.630774, 1.526, 18.458979], [8.373322, 1.526, 24.139087], [12.747931, 0.0, 14.908662], [11.490479, 0.0, 20.58877], [10.233027, 0.0, 26.268878], [6.808842, 1.526, 15.106162], [5.55139, 1.526, 20.78627], [16.632938, 1.526, 26.466378], [6.913532, 0.0, 17.986829], [5.65608, 0.0, 23.666937], [12.927928, 1.526, 17.928325], [11.670476, 1.526, 23.608433], [9.505934, 0.0, 15.590768], [8.248482, 0.0, 21.270876], [6.99103, 0.0, 26.950984], [3.478924, 1.526, 15.675052], [14.560472, 1.526, 21.35516], [13.30302, 1.526, 27.035268]]}, "structure_after_relaxing_A": {"symbols": ["O", "O", "O", "O", "O", "O", "O", "O", "O", "O", "O", "O", "O", "O", "O", "O", "O", "O", "O", "O", "O", "O", "O", "O", "O", "O", "O", "O", "O", "O", "Al", "Al", "Al", "Ga", "Ga", "Ga", "Ga", "Ga", "Ga", "Ga", "Ga", "Ga", "Ga", "Ga", "Ga", "Ga", "Ga", "Ga", "Ga", "Ga", "O", "O", "O", "O", "O", "O", "O", "O", "O", "O", "O", "O", "O", "O", "O", "O", "O", "O", "O", "O", "O", "O", "O", "O", "O", "O", "O", "O", "O", "O", "In", "In", "Al", "Al", "In", "In", "In", "Al", "Al", "Al", "Al", "Al", "Al", "Al", "Al", "Al", "Al", "Ga", "Ga", "Ga"], "cell": [[12.339, 0.0, 0.0], [0.0, 3.052, 0.0], [5.695765, 0.0, 28.15123]], "positions": [[1.765951, -0.0, 0.492985], [12.78251, 0.0, 6.177304], [11.341892, 0.0, 11.759443], [8.028125, 1.526, 0.725795], [6.588016, 1.526, 6.236646], [5.252856, 1.526, 11.845917], [5.872829, 0.0, 1.458301], [4.439022, 0.0, 7.038174], [3.124071, 0.0, 12.677719], [11.914989, 1.526, 1.472998], [10.524982, 1.526, 7.014207], [9.090646, 1.526, 12.546211], [9.54431, 0.0, 2.404694], [8.124185, 0.0, 7.969779], [6.812311, 0.0, 13.65601], [3.416064, 1.526, 2.418671], [2.035161, 1.526, 8.009964], [12.983249, 1.526, 13.466668], [1.356751, -0.0, 3.132064], [12.300401, 0.0, 8.733771], [7.522794, 1.526, 3.139005], [6.11156, 1.526, 8.694683], [5.18617, -0.0, 4.13371], [3.791358, 0.0, 9.731438], [11.31839, 1.526, 4.149071], [9.916367, 1.526, 9.702867], [9.054356, 0.0, 4.960265], [7.633925, -0.0, 10.53565], [2.939064, 1.526, 4.996524], [13.914589, 1.526, 10.582371], [7.711381, 0.0, 1.818997], [6.288746, 0.0, 7.336628], [5.008382, 0.0, 12.980668], [1.517878, 1.526, 1.675603], [12.46406, 1.526, 7.329353], [10.985486, 1.526, 12.895615], [3.240748, -0.0, 3.834785], [14.210402, 0.0, 9.422183], [9.418259, 1.526, 3.817545], [7.993282, 1.526, 9.386865], [10.942675, -0.0, 1.138384], [9.529269, 0.0, 6.731939], [8.10668, 0.0, 12.312697], [4.851472, 1.526, 1.232766], [3.435956, 1.526, 6.764161], [14.464859, 1.526, 12.326079], [12.314051, 0.0, 4.407679], [10.907585, -0.0, 9.987065], [6.185359, 1.526, 4.445559], [4.800834, 1.526, 10.046845], [9.861879, -0.0, 17.332711], [8.635561, 0.0, 23.017617], [4.101271, 1.526, 17.365069], [15.13142, 1.526, 23.050831], [13.814356, 0.0, 18.224996], [12.548703, -0.0, 23.895378], [7.794262, 1.526, 18.218718], [6.538711, 1.526, 23.912491], [5.732671, 0.0, 19.370871], [16.80329, -0.0, 25.026921], [11.528741, 1.526, 19.030371], [10.281148, 1.526, 24.727249], [10.749342, 0.0, 14.31111], [9.437074, 0.0, 19.891051], [8.19613, -0.0, 25.571012], [4.906874, 1.526, 14.344153], [16.008106, 1.526, 20.211002], [14.728997, 1.526, 25.888577], [14.929004, 0.0, 15.398038], [13.612303, 0.0, 20.987967], [12.396844, 0.0, 26.678418], [8.580186, 1.526, 15.304864], [7.381209, 1.526, 21.037779], [6.107143, 1.526, 26.720056], [6.4865, -0.0, 16.213968], [5.280564, 0.0, 21.91585], [16.297926, -0.0, 27.491472], [12.404916, 1.526, 16.314972], [11.170882, 1.526, 21.953983], [9.942224, 1.526, 27.668113], [15.968752, 0.0, 18.695332], [14.671033, -0.0, 24.375012], [9.630774, 1.526, 18.458979], [8.387003, 1.526, 24.144284], [12.842142, 0.0, 14.995772], [11.490479, 0.0, 20.58877], [10.264737, 0.0, 26.300071], [6.719091, 1.526, 15.072585], [5.55139, 1.526, 20.78627], [16.620102, 1.526, 26.387561], [6.898506, -0.0, 17.978232], [5.65608, 0.0, 23.666937], [12.937354, 1.526, 17.947885], [11.670476, 1.526, 23.608433], [9.466879, 0.0, 15.598722], [8.248482, 0.0, 21.270876], [6.994542, -0.0, 26.922252], [3.57702, 1.526, 15.632123], [14.560472, 1.526, 21.35516], [13.32751, 1.526, 27.117493]]}}, "run_times": ["r²SCAN relaxation of a strained layer in the DFT code, 2 runs (20 atoms): 30 to 39 s each on 16 vCPUs (AMD EPYC).", "r²SCAN bands and permittivity of a strained layer in the DFT code, 2 runs (20 atoms): 116 to 163 s each on 16 vCPUs (AMD EPYC, Intel Xeon).", "r²SCAN, HSE06, dielectric-dependent hybrid and spin–orbit levels of a strained layer in the DFT code, 2 runs (20 atoms): 77 to 152 s each on 16 vCPUs (AMD EPYC, Intel Xeon).", "r²SCAN relaxation of the superlattice (100 atoms): 344 s on 16 vCPUs (Intel Xeon)."]}